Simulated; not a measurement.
{"formula": "LaMgPtAu", "space_group": "R3m", "property": "electric field gradients and quadrupole couplings", "method": {"name": "r²SCAN", "program": "dft", "known_error": "These runs use's own PAW data, which differ from the ground state's."}, "notes": ["The gradients are for atoms at rest. Vzz is the tensor's principal value of largest size. A coupling is the size of eQVzz/h, for the isotope's tabulated quadrupole moment Q (Stone, IAEA, INDC(NDS)-0833, 2021).", "Spin–orbit coupling is left out, which can move the gradients at and beside Pt and Au. In our tests it moved some heavy elements' by next to nothing, and Bi's in Bi₂Se₃ by over half.", "We haven't compared a gradient at Pt with measurement, so the known error doesn't cover it."], "caution": "Some of these results are doubtful; see the notes after them.", "values": {"sites": {"La": {"Vzz_1e21_V_per_m2": -6.91, "asymmetry": 0.0, "isotope": "139La", "quadrupole_coupling_size_MHz": 34.4, "highest_NQR_line_MHz": 7.38}, "Mg": {"Vzz_1e21_V_per_m2": 2.57, "asymmetry": 0.0, "isotope": "25Mg", "quadrupole_coupling_size_MHz": 12.4, "highest_NQR_line_MHz": 3.71}, "Pt": {"Vzz_1e21_V_per_m2": 14.7, "asymmetry": 0.0}, "Au": {"Vzz_1e21_V_per_m2": 18.3, "asymmetry": 0.0, "Vzz_axis": "along c", "isotope": "197Au", "quadrupole_coupling_size_MHz": 242, "highest_NQR_line_MHz": 121}}}, "structure": {"cell": {"a": 4.592, "c": 14.727}, "sites": [["La", "3a", 0, 0, 0], ["Mg", "3a", 0, 0, 0.491], ["Pt", "3a", 0, 0, 0.7854], ["Au", "3a", 0, 0, 0.2134]], "relaxed_in": "r²SCAN", "starting_structure": "a calculated one from the Alexandria database"}, "ground_state": {"method": "r²SCAN", "program": "dft", "energy_above_hull_meV_per_atom": 15, "magnetic_order": "none"}, "notes_on_the_results": {"notes": ["By Löwdin's projections in the DFT code, Au's d orbitals hold 9.69 electrons, and dxy + dx²−y² − (dxz + dyz)/2 − dz² is +0.01, with z along the axis of Vzz. These counts move charge from anions to cations, so they compare only between sites with like neighbours, and to about 0.03 electron. A positive imbalance makes Vzz more positive, but uneven p orbitals, which aren't counted, often outweigh it.", "The gradient at Pt is what is left of large parts that cancel.", "The gradient at Au is less sure than the known error says. Those of linear gold(I) were 11 to 38% too small, and those of square-planar gold(III) up to 1.9 mm/s off, most of all where the measured one is near zero.", "At La, Mg and Pt, a coarser mesh of k-points may change the gradient by up to a quarter, or by 0.04 × 10²¹ V/m² where it is small."]}, "run_times": {"this_property": ["r²SCAN single point with electric field gradients (4 atoms, 12,096 k-points): 1.9 min on 4 vCPUs (Intel Xeon).", "r²SCAN single point with electric field gradients on a coarser k-mesh as a check (4 atoms, 5,488 k-points): 66 s on 4 vCPUs (Intel Xeon).", "r²SCAN single point (4 atoms, 2,560 k-points): 33 s on 4 vCPUs (AMD EPYC).", "Together these used 14 vCPU-minutes."]}}